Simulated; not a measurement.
{"formula": "Pr3SbO7", "space_group": "Cmcm", "property": "lattice thermal conductivity", "of": {"temperature_K": 300}, "method": {"name": "harmonic phonons by finite displacements in r²SCAN", "program": "Our DFT code for the forces and phonopy 4.13 for the interpolation, with our own scripts for the force constants and sums", "known_error": "In our tests of r²SCAN, 11 of 136 crystals with a measured structure had an imaginary mode, and in 7 crystals whose lowest mode was at 20i to 73i cm⁻¹, VASP's lay within 9 cm⁻¹ of it."}, "notes": ["Wavevectors q are in the reciprocal axes of the conventional cell.", "Our tests of these vibrations against measurement had no crystal with a partly filled 4f shell in the core.", "The values leave out spin–orbit coupling.", "The remaining notes are on the crystal's structure and ground state.", "Pr is calculated as trivalent, with its 4f electrons held in the core, so their moment and levels are left out. Its PAW file is pslibrary's, regenerated with an added f projector that was set by agreement with VASP.", "Pr's filled 4f level can really lie above the anions' bands, and narrow the gap greatly.", "The gap in r²SCAN is usually too narrow, unless a real 4f level lies inside it.", "The ground state's values with spin–orbit coupling are our DFT code's without it, plus the changes that VASP finds in r²SCAN, since our DFT code can't add it with our PAW files that hold 4f electrons in the core."], "caution": "Some of these results are doubtful; see the notes after them.", "values": {"conductivity_W_per_m_K": null}, "structure": {"cell": {"a": 11.05, "b": 7.595, "c": 7.716}, "sites": [["Pr", "4a", 0, 0, 0], ["Pr", "8g", 0.226, 0.2959, 0.25], ["Sb", "4b", 0, 0.5, 0], ["O", "4c", 0, 0.4221, 0.25], ["O", "8g", 0.1314, 0.0219, 0.25], ["O", "16h", 0.125, 0.3158, 0.5346]], "relaxed_in": "r²SCAN", "starting_structure": "a calculated one from the Materials Project"}, "ground_state": {"method": "r²SCAN", "program": "our DFT code", "energy_above_hull_meV_per_atom": 0, "magnetic_order_without_4f_moments": "none"}, "notes_on_the_results": {"notes": ["No conductivity was calculated, since the Boltzmann equation needs every phonon to be real.", "There are imaginary modes at 5 of the 6 wavevectors that were calculated. The lowest calculated mode is 37i cm⁻¹ at the zone-boundary point q = (1, 0, 0). It has 90% of its kinetic energy on Pr, and moves the atoms mostly along b. Pr moves furthest. So the crystal would distort at 0 K, unless zero-point motion prevents it. Heat can make such a structure stable, which harmonic phonons can't show."]}, "run_times": {"this_property": ["Our DFT code, r²SCAN single point (22 atoms, 48 k-points): 22 s on 4 vCPUs (AMD EPYC).", "Our DFT code, r²SCAN single point, 90 runs: from 9 s (22 atoms, 48 k-points) to 33 s (44 atoms, 24 k-points) on 16 vCPUs, summing to 32 min.", "Our DFT code, r²SCAN DFPT permittivity and Born charges with their ground state (22 atoms, 36 k-points, 192-point k-mesh for the field's response in a reduced basis): 4.2 min on 16 vCPUs (AMD EPYC).", "phonopy, phonon spectrum and thermal properties from given force constants (22 atoms): 5 s on 4 vCPUs (AMD EPYC).", "phonopy, phonon density of states from given force constants (22 atoms): 3 s on 4 vCPUs (AMD EPYC).", "Together these used 9.6 vCPU-hours."]}}